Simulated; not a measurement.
{"formula": "K2Pd3Se4", "space_group": "Fddd", "property": "band gap", "method": {"name": "HSE06, without phonons or spin–orbit coupling, but for the values that name the coupling", "program": "dft", "known_error": "In our tests on nine compounds of Pd, Pt or Ir without moments, none an oxide, fluoride or chloride, HSE06 missed the measured gap by 0.3 eV on average, either way."}, "notes": ["HSE06's band edges were sought on its k-mesh, at points where the ground state's bands lie at or near their edges, and where its own levels pointed to a narrower gap. So a place that symmetry doesn't fix is usually taken from those bands, and is only rough.", "Coordinates of k are in the reciprocal axes of the conventional cell."], "structure": {"origin_choice": 2, "cell": {"a": 6.32, "b": 10.888, "c": 25.973}, "sites": [["K", "16g", 0.125, 0.125, 0.5513], ["Pd", "8a", 0.125, 0.125, 0.125], ["Pd", "16g", 0.125, 0.125, 0.3741], ["Se", "32h", 0.1189, 0.2922, 0.0609]], "relaxed_in": "r²SCAN+rVV10", "starting_structure": "a calculated one from the Materials Project"}, "values": {"band_gap_eV": 1.46, "gap_type": "indirect", "valence_top_at": "near k = (0.68, 0, 0)", "conduction_bottom_at": "near k = (0.25, 0.68, 0)", "least_direct_gap_eV": 1.62, "least_direct_gap_at": "near k = (0.27, 0.75, 0.09)", "band_gap_with_spin_orbit_eV": 1.45}, "ground_state": {"method": "r²SCAN+rVV10", "program": "dft", "energy_above_hull_meV_per_atom": 0, "band_gap_eV": 0.9, "magnetic_order": "none"}, "notes_on_the_results": {"notes": ["The gap with spin–orbit coupling is HSE06's, less the 0.01 eV that the coupling takes from the gap in r²SCAN on this structure.", "The remaining notes are on the crystal's structure and ground state.", "An estimate puts this formula's other structure higher. It rests on a stored DFT result in the DFT code's r²SCAN, shifted by a fit to the scale of the DFT code's r²SCAN+rVV10. Only the shift depends on a structure that a learned potential relaxed."]}, "run_times": {"this_property": ["HSE06 single point with band energies (18 atoms, 63 k-points, bands at 8 k-points): 80 s on 32 vCPUs (AMD EPYC).", "r²SCAN single point, 2 runs (18 atoms): 21 s (24 k-points) and 45 s (96 k-points) on 4 vCPUs (AMD EPYC).", "r²SCAN single point with band energies, 3 runs (18 atoms, 75 k-points): from 14 s (bands at 30 k-points) to 24 s (bands at 85 k-points) on 16 vCPUs (AMD EPYC), summing to 59 s.", "r²SCAN+SOC single point with band energies (18 atoms, 48 k-points, with a search for the band edges over many further k-points): 40 s on 16 vCPUs (AMD EPYC).", "Together these used 73 vCPU-minutes.", "Of these, the runs added for a study of the band edges with spin–orbit coupling (methods run: r²SCAN, r²SCAN+SOC) used 31 vCPU-minutes.", "A calculation may also rest on runs that weren't added for it."]}}